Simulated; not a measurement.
{"formula": "In3GaAs4", "space_group": "P-43m", "property": "barrier to an ion's migration", "of": {"ion": "In", "charge": 3, "mechanism": "vacancy", "path": "the easiest"}, "method": {"name": "r²SCAN+rVV10 in a supercell, on paths from nudged elastic bands in the learned potential PET-MAD", "program": "The DFT code, with UPET 0.3.1 and ASE 3.30 for the paths"}, "notes": ["The barrier is the least energy, above the lowest form of one isolated vacancy, at which the hops that were found join into an endless path. The energy to make the vacancy, its binding to other defects, and zero-point motion are left out.", "The potential's own values and the size corrections come from structures that the learned potential PET-MAD relaxed and DFT didn't. The potential was trained on r²SCAN, and has no notion of charge.", "Each energy has its own size correction, for the strain between the defect and its periodic copies, which the potential finds in a cell of 256 atoms. By a sum over point charges, the charge's interaction with its copies makes the barrier too high by about 1.1 eV divided by the static permittivity, which wasn't calculated.", "Fixed settings of the search for hops, unless a run says otherwise: BFGS relaxes the defect's forms to 0.015 eV/Å or for 150 steps, whichever comes first. A band starts with 5 to 9 images between its ends, and has springs of 1 eV/Å² and the improved tangent. FIRE moves it to 0.3 eV/Å or for 25 steps, and then, with its top image climbing and looser limits for the others, to 0.04 eV/Å or for 80 steps. A band that passes a resting place is split there. A top image that hasn't settled is then moved on its own, by BFGS. A hop is given up if its ends relax to other places, if over 0.12 eV/Å is left on its top image, or if an atom jumps over 2.2 Å between images. In a larger cell BFGS relaxes each form and saddle to 0.01 eV/Å or for 110 steps, with a saddle kept from moving along its band. Any band still running 120 minutes into the search is stopped, and so is any relaxation at 180 minutes.", "Fixed settings of DFT's correction of a hop: it takes up to 10 quasi-Newton steps, which start from the potential's force constants and move no atom over 0.2 Å. They end once the next is predicted to change the energy by under 0.02 eV, or 0.06 after the last that is allowed, and that change is added. A saddle whose first forces reach 0.15 eV/Å (rms) is also tested by a step off it, if any step is left."], "caution": "Some of these results are doubtful; see the notes after them.", "structure": {"cell": {"a": 5.973}, "sites": [["In", "3c", 0, 0.5, 0.5], ["Ga", "1a", 0, 0, 0], ["As", "4e", 0.2395, 0.2395, 0.2395]], "relaxed_in": "r²SCAN+rVV10", "starting_structure": "an ordered model of a disordered alloy, made by putting other elements into a structure from the Materials Project or the Crystallography Open Database and relaxing it with the learned potential PET-OMat"}, "values": {"barrier_eV": 1.58, "path_crosses_the_crystal": "in all three directions", "hops_calculated_in_DFT": [{"between": "two In sites", "length_Å": 4.22, "direction": "along ⟨110⟩", "saddle_above_the_lowest_form_eV": 1.58}], "neighbours_of_the_moving_ion": {"at_the_limiting_saddle": "3 As at 2.54 to 2.79 Å, 2 more As at 3.05 to 3.36 Å, 1 Ga at 3.42 Å and 1 In at 3.50 Å", "nearest_other_atom_there": "As at 3.89 Å", "nearest_As_there_had_they_not_moved": "2.16 to 3.00 Å", "nearest_As_when_it_is_on_its_lattice_site": "4 at 2.62 Å"}, "size_correction_in_the_barrier_eV": 0.05, "by_the_learned_potential_alone": {"barrier_eV": 1.21, "energies_along_the_limiting_hop_without_size_correction_eV": [0.0, 0.23, 0.71, 1.09, 1.16, 1.07, 0.78, 0.53, 0.0], "limiting_hop_bows_by_Å": 0.8}}, "ground_state": {"method": "r²SCAN+rVV10", "program": "dft", "energy_above_hull_meV_per_atom": 15, "magnetic_order": "none"}, "notes_on_the_results": {"notes": ["The supercell has 64 atoms and repeats every 11.9 Å, with the crystal's lattice held. The vacancy is made by removing In³⁺, against a uniform background charge, so no polaron goes with it. The crystal's gap is too narrow to tell whether the vacancy keeps that charge, or passes some of it to the bands.", "On the potential's vacancy and saddle, r²SCAN+rVV10 found forces of 0.20 eV/Å (rms). Relaxing them in r²SCAN+rVV10 moved atoms by up to 0.43 Å. That took 1 step for the vacancy and 6 steps for the saddle.", "In the supercell the potential has 1.16 eV for the saddle that limits its own easiest path, and on the same structures, with no atom moved, a second potential, PET-OMat, has 1.13 eV.", "The search follows a limited number of forms and hops, and can miss a lower path. Of 3 candidate hops, 1 was followed to a saddle.", "The remaining notes are on the crystal's structure and ground state.", "In r²SCAN+rVV10, a gap as narrow as this crystal's is often half the real one, or less."]}, "run_times": {"this_property": ["The learned potential PET-MAD, relaxations and nudged elastic bands for a vacancy's hops (63 atoms, at least 1 path, minima and saddles relaxed again with 255 atoms): 94 s on 16 vCPUs (AMD EPYC).", "The learned potential PET-MAD, finite-difference Hessian to precondition DFT's steps, 2 runs (63 atoms): 54 s each on 4 vCPUs (AMD EPYC).", "r²SCAN+rVV10 single point, 2 runs (63 atoms, 4 k-points, charged cell): 55 to 65 s each on 4 vCPUs (AMD EPYC).", "r²SCAN+rVV10 single point, 8 runs (63 atoms, 4 k-points, charged cell): 21 to 99 s each on 16 vCPUs, summing to 4.7 min.", "Together these used 1.9 vCPU-hours."]}}